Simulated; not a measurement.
{"formula": "Pb4SnTeS4", "space_group": "R3m", "property": "Bader charges", "method": {"name": "r²SCAN+rVV10, with Bader's analysis of the density", "program": "our DFT code", "known_error": "In our tests on over 100 crystals, our DFT code's and VASP's mean charges of an element differed by 0.01 e in the median, and by about 0.3 e at most, in perchlorates, where our DFT code's match a calculation with all the electrons."}, "notes": ["Sites are numbered by element in the order of the structure's list, and are given only where an element's atoms differ by 0.05 e or more.", "A Bader charge is not an oxidation state: in a salt it's usually smaller, and in an alloy it also counts how the atoms share the space.", "Our own script averages the atoms' charges, and gives any maximum of the density on a bond between two like atoms of a non-metal or metalloid to those atoms.", "The values leave out spin–orbit coupling.", "The remaining notes are on the crystal's structure and ground state.", "Without spin–orbit coupling, the gap in r²SCAN+rVV10 of a compound of Pb, Bi or Po can be far wider than the real one, as it is in PbTe and Bi₂Te₃.", "With spin–orbit coupling a gap in r²SCAN+rVV10 is usually too narrow, so it needn't be nearer the real one than the gap without."], "values": {"mean_charges_e": {"Pb": 1.01, "Sn": 0.91, "Te": -0.74, "S": -1.05}, "charges_of_unlike_sites_e": {"Pb1": 0.89, "Pb2": 1.04, "Pb3": 1.05, "Pb4": 1.05}, "mean_basin_volumes_Å3": {"Pb": 24.9, "Sn": 23.4, "Te": 37.1, "S": 28.1}}, "structure": {"cell": {"a": 4.259, "c": 52.004}, "sites": [["Pb", "3a", 0, 0, 0], ["Pb", "3a", 0, 0, 0.1942], ["Pb", "3a", 0, 0, 0.398], ["Pb", "3a", 0, 0, 0.7962], ["Sn", "3a", 0, 0, 0.5901], ["Te", "3a", 0, 0, 0.2938], ["S", "3a", 0, 0, 0.097], ["S", "3a", 0, 0, 0.4953], ["S", "3a", 0, 0, 0.6988], ["S", "3a", 0, 0, 0.8936]], "relaxed_in": "r²SCAN+rVV10", "starting_structure": "a calculated one from the Materials Project"}, "ground_state": {"method": "r²SCAN+rVV10", "program": "our DFT code", "energy_above_hull_meV_per_atom": 28, "magnetic_order": "none"}, "run_times": {"this_property": ["Our DFT code, r²SCAN+rVV10 single point with Bader charges (10 atoms, 169 k-points): 52 s on 4 vCPUs (Intel Xeon)."]}}